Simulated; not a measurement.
{"formula": "YAlSe3", "space_group": "Pm", "property": "lattice thermal conductivity", "of": {"temperature_K": 600}, "method": {"name": "the phonons' Boltzmann equation with three-phonon, four-phonon and isotope scattering, and wave-like tunnelling between branches, on forces from r²SCAN+rVV10", "program": "The DFT code, phono3py 4.13 and FourPhonon 1.3, with our own scripts for the force constants", "known_error": "In our test of r²SCAN near 300 K on 7 crystals with such strongly damped phonons, it was typically a factor of 1.4 from the measured value, and mostly too low."}, "notes": ["The crystal is taken as perfectly ordered, and any mixing of its elements on one kind of site, as in a solid solution, would usually lower the conductivity, and greatly if their masses differ widely.", "The conductivity is a mean over directions, for the perfect lattice as it is at 0 K, whether or not that survives to this temperature.", "The force constants were fitted to the forces in 142 randomly displaced supercells, with Born charges found by perturbation theory with r²SCAN.", "The strongest bonds set the cubic forces' share, which says little of a loosely held atom.", "The carriers' medians are weighted by the heat that each mode carries, and that of the free path needn't be the product of the other two. These medians follow whichever modes still carry the heat, so more scattering can raise them.", "The carriers' speed along a direction is only its part that way, and the figures that name no direction are of the mean.", "Branches are counted from the lowest at each wavevector.", "The phonons' mesh has 945 wavevectors, and a listed mode's share of the heat is that of all its equivalent wavevectors together. The modes nearest Γ also stand for the longer waves that the mesh misses, so their shares, and those of the lowest frequencies, depend on the mesh. The four-phonon rates are sampled at random, so the lifetime and share of a mode that is scattered mostly that way can be far off.", "Tunnelling between branches is in the conductivity, and is left out of the shares of the heat and of the medians.", "An element's sites are numbered in the order in which the structure lists them.", "Wavevectors q are in the reciprocal axes of the conventional cell.", "The remaining notes are on the crystal's structure and ground state.", "The gap in r²SCAN+rVV10 is typically 20 to 30% too narrow, by our tests."], "caution": "Some of these results are doubtful; see the notes after them.", "values": {"conductivity_W_per_m_K": 0.93, "conductivity_by_axis_W_per_m_K": {"a": 0.48, "b": 1.6, "c": 0.63}, "principal_conductivities_W_per_m_K": [0.45, 0.72, 1.6], "isotopically_pure_conductivity_W_per_m_K": 0.93, "conductivity_in_100_nm_grains_W_per_m_K": 0.82, "conductivity_by_axis_within_one_100_nm_grain_W_per_m_K": {"a": 0.38, "b": 1.5, "c": 0.53}, "frequency_below_which_heat_is_carried_in_100_nm_grains_cm-1": {"50%": 65, "90%": 166}, "percent_of_heat_by_the_lowest_three_branches_in_100_nm_grains": 39, "lattice_thermal_diffusivity_mm2_per_s": 0.63, "isochoric_heat_capacity_MJ_per_m3_K": 1.46, "heat_carriers": {"median_free_path_nm": 4.4, "median_speed_km_per_s": 1.6, "median_lifetime_ps": 2.8, "percent_of_heat_capacity_that_carries_half_the_heat": 2.7}, "heat_carriers_along_the_best_direction": {"median_speed_km_per_s": 1.4, "median_lifetime_ps": 2.2, "percent_of_heat_capacity_that_carries_half_the_heat": 3.9}, "heat_carriers_along_the_worst_direction": {"median_speed_km_per_s": 1.1, "median_lifetime_ps": 8.0, "percent_of_heat_capacity_that_carries_half_the_heat": 0.24}, "frequency_below_which_heat_is_carried_cm-1": {"50%": 61, "90%": 152}, "percent_of_heat_by_frequency_cm-1": {"0 to 25": 25, "25 to 50": 16, "50 to 75": 21, "75 to 100": 15, "100 to 125": 8, "125 to 150": 5, "150 to 175": 2, "175 to 200": 2, "200 to 225": 2, "over 225": 4}, "percent_of_heat_by_branch": {"1": 10, "2": 22, "3": 14, "4": 6, "5": 11, "6": 4, "7 to 30": 33}, "modes_that_carry_the_most_heat": [{"branch": 2, "at": "q = (1/9, 0, 0)", "equivalent_wavevectors": 2, "frequency_cm-1": 10, "speed_km_per_s": 1.9, "lifetime_ps": 120, "percent_of_heat": 3.4}, {"branch": 2, "at": "q = (0, 0, 1/7)", "equivalent_wavevectors": 2, "frequency_cm-1": 10, "speed_km_per_s": 2.1, "lifetime_ps": 63, "percent_of_heat": 1.9}, {"branch": 2, "at": "q = (0, 1/15, 0)", "equivalent_wavevectors": 2, "frequency_cm-1": 13, "speed_km_per_s": 2.2, "lifetime_ps": 36, "percent_of_heat": 1.6}, {"branch": 2, "at": "q = (1/9, 1/15, 0)", "equivalent_wavevectors": 4, "frequency_cm-1": 19, "speed_km_per_s": 2.4, "lifetime_ps": 19, "percent_of_heat": 1.6}, {"branch": 2, "at": "q = (1/9, 0, −1/7)", "equivalent_wavevectors": 2, "frequency_cm-1": 12, "speed_km_per_s": 1.8, "lifetime_ps": 58, "percent_of_heat": 1.4}, {"branch": 1, "at": "q = (1/9, 0, −1/7)", "equivalent_wavevectors": 2, "frequency_cm-1": 10, "speed_km_per_s": 1.6, "lifetime_ps": 62, "percent_of_heat": 1.2}, {"branch": 1, "at": "q = (0, 1/15, 0)", "equivalent_wavevectors": 2, "frequency_cm-1": 10, "speed_km_per_s": 1.8, "lifetime_ps": 36, "percent_of_heat": 1.0}, {"branch": 2, "at": "q = (1/9, 0, 1/7)", "equivalent_wavevectors": 2, "frequency_cm-1": 17, "speed_km_per_s": 2.0, "lifetime_ps": 40, "percent_of_heat": 1.0}], "heat_capacity_weighted_anharmonic_linewidth_percent_of_frequency": 6.2, "that_linewidth_without_four_phonon_scattering_percent": 2.8, "cubic_forces_at_classical_thermal_displacements_percent_of_harmonic": 25, "four_phonon_percent_of_heat_carrying_phonons_scattering": 29, "tunnelling_percent_of_conductivity": 20}, "structure": {"cell": {"a": 7.256, "b": 3.887, "c": 10.224, "beta": 105.87}, "sites": [["Y", "1a", 0, 0, 0], ["Y", "1a", 0.0009, 0, 0.3758], ["Al", "1b", 0.2121, 0.5, 0.6527], ["Al", "1b", 0.5685, 0.5, 0.0159], ["Se", "1a", 0.3619, 0, 0.5849], ["Se", "1a", 0.6326, 0, 0.1611], ["Se", "1b", 0.127, 0.5, 0.2147], ["Se", "1b", 0.2325, 0.5, 0.8936], ["Se", "1b", 0.7407, 0.5, 0.8547], ["Se", "1b", 0.8812, 0.5, 0.5307]], "relaxed_in": "r²SCAN+rVV10", "starting_structure": "a calculated one from the Alexandria database"}, "ground_state": {"method": "r²SCAN+rVV10", "program": "dft", "energy_above_hull_meV_per_atom": 25, "magnetic_order": "none"}, "notes_on_the_results": {"notes": ["The direction of the lowest principal value lies 19° from a.", "The conductivity would be 58% higher without four-phonon scattering, and 2% lower in the relaxation-time approximation. The rise without four-phonon scattering is more than those collisions' share suggests, partly since it rests on modes with little other scattering, which are sampled coarsely.", "Our own correction for the longest sound waves, which phono3py's mesh samples poorly, gives 7% of the conductivity.", "The grains' walls are taken to scatter every phonon. The conductivity in grains includes 0.18 W/(m K) of tunnelling, which was calculated again with the walls' scattering added to the modes' widths. The values by axis within one grain include tunnelling.", "Tunnelling isn't calculated again for the mean values without four-phonon scattering and with one isotope of each element, but is held at 0.18 W/(m K).", "By the fitted force constants, the lowest optical mode at Γ is 34 cm⁻¹, with 73% of its kinetic energy on Se (44% on Se2) and 22% on Y (17% on Y1); and the lowest mode of the waves that double the cell, at q = (1/2, 0, 1/2), is 20 cm⁻¹, with 68% of its kinetic energy on Se (16% on Se1 and 15% on Se2) and 23% on Y (20% on Y2). Under 40 cm⁻¹ the fit can be off by tens of cm⁻¹, and can hide a weak instability. A mode can be low because its atoms are heavy, so these shares needn't show which atom is held most loosely.", "At 600 K its phonons are strongly damped. Heat then also shifts their frequencies, which is left out, and can change the value by a third or more.", "A separate calculation of its harmonic spectrum, by frozen waves, found no imaginary mode at its own wavevectors."]}, "run_times": {"this_property": ["Drawing of randomly displaced supercells: 1 s on 4 vCPUs (AMD EPYC).", "r²SCAN+rVV10 single point, 146 runs: from 7 s (30 atoms, 2×2×2 k-mesh) to 44 s (50 atoms, 24 k-points) on 16 vCPUs (AMD EPYC), summing to 35 min.", "r²SCAN DFPT permittivity and Born charges with their ground state (10 atoms, 60 k-points, further k-points of its own for the field's response): 5 s on one H100 GPU.", "phono3py and FourPhonon, phonon Boltzmann transport with three-phonon scattering and randomly sampled four-phonon processes, after a fit of force constants to given forces (10 atoms, 945 three-phonon q-points): 8.2 min on 16 vCPUs (AMD EPYC).", "Together these used 12 vCPU-hours and 5 s of an H100."]}}